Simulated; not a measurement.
{"material": "amorphous SiO₂/largely crystalline HfO₂ with an oxide layer of 50% Gd and 50% Ti", "family": "dipole layers between amorphous silica and largely crystalline hafnia", "design": {"dopant": "Gd", "codopant": "Ti", "share": 50}, "added_cations_1e14_per_cm2": {"Gd": 3.63, "Ti": 3.63}, "method": "Learned potentials made this structure. NEP89 quenched the two films, and PET-MAD relaxed them, and then, with every mass set to 25 u, melted the middle of the stack at 5000 K, held it at 3200 K for 4.5 ps, cooled it to 1400 K in 9 ps and then to 100 K, and relaxed it. r²SCAN in VASP at 420 eV (PAW, Γ point, dipole correction) then relaxed it for up to 12 steps, towards 0.12 eV/Å. Atoms tagged 0 stayed where the potentials put them, and those tagged 2 moved as one body. A threshold shift is the vacuum step of a blank, which is the same stack with a layer of HfO₂, less this stack's. The learned potential is poor for open 4f shells, so it melted Y in place of Gd, and only the DFT relaxation tells the two apart. There Gd is trivalent, with its 4f electrons held in the core, so their levels are left out of the gap. Our DFT code has no PAW file of Eu, Gd or Yb with 4f in the core, so VASP calculated these cells. The undoped ones are our DFT code's.", "check_against_measurements": "This method missed its check: for six elements, differences between mean shifts were 0.32 V off, where 0.25 was allowed and predicting no change gives 0.44. That supports a large change's direction, and not its size. The other quantities are unchecked. Measured with Gd alone, in other stacks: about −0.35 V from a cap of unknown dose, though +0.11 V without the gate's silicon overlayer (Caraveo-Frescas et al., Applied Physics Letters, 2012). Measured with Ti alone, in other stacks: about +0.25 V for 1 nm of its oxide (Maeng et al., Applied Physics Letters 96, 082905, 2010).", "limits": "There is no silicon channel, gate metal or fixed charge, and the layer was put at the interface by hand. The potentials have no explicit long-range electrostatics. PET-MAD's energies favour large dipoles more than r²SCAN's do, so it probably exaggerates differences between layers. The slab's free faces can set its gap. The melt's height is fixed by an assumed volume for each oxide, which the added thickness mostly repeats.", "note": "This is one small glass. Its step scatters from glass to glass by 0.6 to 1.2 V, depending on the layer, so only the mean of many is a prediction. A state's shares are of its weight inside VASP's PAW spheres, and another division would give other shares.", "zero_of_the_shifts": "The blank only adds HfO₂ to HfO₂, which should shift nothing, yet its vacuum step lies 0.26 ± 0.05 V from that of the stack with no layer, for an unknown cause. So the zero of these shifts is unsure by about that much, and those from the blank were mostly more negative than the measured ones.", "threshold_shift_of_all_cells_V": {"mean": -0.309, "standard_error": 0.072, "cells": 126, "mean_from_the_stack_with_no_layer": -0.04}, "r2SCAN": {"vacuum_step_hafnia_less_silica_eV": -1.159, "slab_gap_eV": 3.412, "highest_filled_state_shares": {"O": 0.94, "Si": 0.0, "Hf": 0.04, "Ti": 0.01, "Gd": 0.01}, "lowest_empty_state_shares": {"O": 0.08, "Si": 0.01, "Hf": 0.02, "Ti": 0.88, "Gd": 0.02}, "threshold_shift_V": -0.481, "largest_force_left_eV_per_angstrom": 0.134, "dopants": {"Gd": {"effective_coordination_number": 5.29, "oxygen_bond_angstrom": 2.289, "share_of_its_oxygens_on_Si": 0.26, "share_of_its_oxygens_on_Hf": 0.58}, "Ti": {"effective_coordination_number": 4.3, "oxygen_bond_angstrom": 1.871, "share_of_its_oxygens_on_Si": 0.26, "share_of_its_oxygens_on_Hf": 0.63}}, "Si_O_Si_bridges": 43, "oxygens_on_one_Si": 9, "O_O_bonds": 0}, "HSE06_on_that_structure": {"slab_gap_eV": 4.679}, "structure_from_the_learned_potentials": {"cell_angstrom": [10.5, 10.5, 29.0], "elements": "O O Si O Si O Si O O O O Si O Si O O Si O O O O O O Si O O O O Si O O O Si Si Si O O Si O O Si O Si O O Si Si O O Si O Si Si O Si Si O O O O O O O O O O O Si O O Si Si O O Hf Hf O O O Hf Hf O O O O Hf Hf O Hf O Hf Hf O O O O O O O Hf Hf O O O O O O O O O Hf Hf O O O Hf Hf O O Hf O Hf O O O O Hf O Hf Hf O Hf Hf O O O O O Hf O Hf O O O O O O Ti O Gd O Gd Gd O Ti Gd O Ti O O Ti O O O O O", "tags": "0000110011101101010100000011000010000101101100111010111101000110010010101112212211121221222121112122111121111221121212222122211122211222121212211111111111111111111111", "positions_angstrom": [[2.664, 7.051, 7.468], [5.564, 3.476, 7.939], [6.219, 0.589, 6.969], [2.446, 10.055, 8.879], [4.237, 3.961, 11.688], [8.767, 1.474, 10.384], [6.163, 3.412, 6.438], [1.375, 8.033, 5.435], [6.442, 6.119, 13.931], [6.659, 6.573, 10.034], [7.606, 8.389, 13.459], [8.824, 4.387, 7.257], [4.782, 5.468, 11.688], [4.251, 9.631, 14.848], [7.292, 1.156, 8.081], [0.9, 5.674, 10.873], [5.41, 6.345, 5.945], [4.109, 7.128, 9.806], [6.736, 7.254, 5.636], [0.089, 10.422, 9.883], [0.376, 8.959, 7.686], [8.032, 5.595, 7.936], [9.531, 3.603, 8.497], [0.558, 3.048, 8.519], [3.46, 4.846, 8.517], [6.916, 9.828, 6.234], [5.084, 3.103, 12.767], [6.195, 1.035, 10.779], [0.179, 8.973, 6.088], [4.008, 6.889, 5.251], [3.392, 2.081, 8.539], [5.607, 4.732, 5.621], [1.097, 4.146, 11.385], [7.649, 8.38, 6.427], [3.836, 6.4, 8.395], [9.908, 4.815, 6.116], [5.872, 1.86, 5.972], [9.152, 8.688, 13.064], [5.21, 6.528, 7.544], [1.071, 8.08, 10.116], [9.905, 0.525, 11.214], [7.77, 8.082, 8.037], [5.285, 6.785, 10.892], [9.246, 6.888, 9.887], [9.162, 8.438, 5.789], [3.307, 0.58, 7.917], [7.903, 6.789, 9.019], [9.062, 9.837, 11.928], [0.386, 1.192, 12.244], [0.934, 4.253, 6.01], [2.647, 3.868, 11.944], [4.21, 3.451, 8.803], [7.348, 1.21, 9.74], [5.146, 8.276, 14.662], [1.004, 9.361, 9.13], [6.171, 7.632, 13.548], [0.987, 2.714, 5.389], [4.693, 3.323, 10.302], [1.383, 4.032, 7.54], [1.86, 5.415, 5.377], [4.829, 0.07, 7.665], [1.034, 3.165, 10.049], [9.804, 9.058, 14.524], [2.594, 0.757, 6.462], [7.766, 3.491, 6.457], [4.893, 10.427, 16.189], [0.278, 0.039, 5.582], [2.464, 6.873, 5.848], [5.502, 7.869, 12.05], [0.528, 1.597, 7.77], [0.047, 7.044, 10.845], [1.073, 1.298, 6.241], [2.417, 3.426, 20.009], [7.565, 1.182, 13.44], [8.875, 5.124, 19.589], [2.466, 8.674, 23.328], [0.996, 8.677, 21.935], [5.056, 3.505, 16.606], [8.967, 8.686, 21.728], [2.468, 1.672, 23.328], [8.874, 8.785, 19.575], [10.033, 10.4, 20.097], [4.935, 6.94, 20.133], [1.321, 10.426, 23.749], [2.553, 4.584, 17.793], [2.467, 5.17, 23.326], [10.384, 3.424, 22.212], [4.977, 3.378, 19.983], [7.721, 5.176, 23.312], [3.765, 6.923, 23.698], [5.13, 6.925, 22.222], [3.684, 1.746, 19.627], [3.764, 10.424, 23.703], [0.775, 4.053, 15.613], [10.332, 5.085, 18.147], [7.611, 5.188, 17.899], [8.967, 1.675, 21.73], [8.59, 6.993, 15.856], [0.999, 5.173, 21.929], [5.128, 10.425, 22.225], [3.594, 5.11, 19.576], [10.137, 8.858, 17.595], [4.426, 10.411, 20.121], [10.119, 1.322, 15.331], [3.713, 8.679, 21.742], [7.708, 6.888, 19.946], [10.211, 7.134, 19.887], [5.138, 5.295, 18.29], [7.662, 10.158, 16.053], [6.242, 8.676, 21.929], [5.131, 3.424, 22.222], [1.035, 3.288, 18.519], [10.209, 3.419, 20.11], [6.245, 1.673, 21.936], [7.738, 3.365, 19.703], [10.386, 6.925, 22.211], [3.702, 8.59, 19.576], [9.018, 6.928, 23.68], [6.574, 10.423, 23.747], [7.72, 8.676, 23.314], [8.97, 5.177, 21.727], [6.34, 6.901, 18.542], [1.32, 3.425, 23.749], [9.016, 10.428, 23.691], [3.717, 1.672, 21.742], [2.297, 1.553, 18.211], [8.874, 1.613, 19.475], [2.476, 6.802, 19.517], [7.722, 1.674, 23.318], [10.382, 10.428, 22.215], [3.765, 3.42, 23.698], [6.443, 10.284, 17.678], [8.155, 1.613, 15.369], [6.245, 5.176, 21.928], [6.575, 3.428, 23.743], [1.323, 6.922, 23.744], [2.178, 9.051, 18.324], [9.015, 3.426, 23.683], [1.017, 7.359, 18.22], [3.716, 5.171, 21.742], [6.246, 3.443, 18.26], [0.998, 1.676, 21.933], [6.576, 6.927, 23.742], [7.628, 8.446, 17.879], [1.374, 6.711, 16.404], [10.019, 7.492, 12.326], [4.68, 0.015, 13.493], [2.219, 5.11, 16.007], [3.531, 5.0, 14.87], [1.403, 0.139, 16.657], [7.555, 10.478, 19.43], [9.293, 5.019, 16.104], [0.994, 2.367, 13.952], [5.169, 8.607, 18.2], [5.87, 1.293, 12.978], [5.66, 4.316, 14.63], [7.488, 1.817, 17.492], [8.901, 8.662, 16.116], [7.904, 3.605, 15.311], [5.084, 1.527, 18.132], [4.414, 1.825, 16.176], [2.694, 9.569, 15.214], [2.735, 1.821, 15.519], [10.203, 1.849, 18.034], [0.186, 3.873, 12.646], [5.718, 1.95, 14.842]]}, "structure_after_r2SCAN": {"cell_angstrom": [10.5, 10.5, 29.0], "elements": "O O Si O Si O Si O O O O Si O Si O O Si O O O O O O Si O O O O Si O O O Si Si Si O O Si O O Si O Si O O Si Si O O Si O Si Si O Si Si O O O O O O O O O O O Si O O Si Si O O Hf Hf O O O Hf Hf O O O O Hf Hf O Hf O Hf Hf O O O O O O O Hf Hf O O O O O O O O O Hf Hf O O O Hf Hf O O Hf O Hf O O O O Hf O Hf Hf O Hf Hf O O O O O Hf O Hf O O O O O O Ti O Gd O Gd Gd O Ti Gd O Ti O O Ti O O O O O", "tags": "0000110011101101010100000011000010000101101100111010111101000110010010101112212211121221222121112122111121111221121212222122211122211222121212211111111111111111111111", "positions_angstrom": [[2.664, 7.051, 7.468], [5.564, 3.476, 7.939], [6.219, 0.589, 6.969], [2.446, 10.055, 8.879], [4.276, 3.934, 11.692], [8.778, 1.525, 10.345], [6.163, 3.412, 6.438], [1.375, 8.033, 5.435], [6.743, 6.136, 13.808], [6.688, 6.518, 10.017], [7.754, 8.472, 13.39], [8.824, 4.387, 7.257], [4.848, 5.436, 11.714], [4.456, 9.573, 14.718], [7.292, 1.156, 8.081], [0.971, 5.688, 10.799], [5.41, 6.345, 5.945], [4.132, 7.094, 9.825], [6.736, 7.254, 5.636], [0.074, 10.483, 9.753], [0.376, 8.959, 7.686], [8.032, 5.595, 7.936], [9.531, 3.603, 8.497], [0.558, 3.048, 8.519], [3.46, 4.846, 8.517], [6.916, 9.828, 6.234], [5.135, 3.014, 12.706], [6.208, 1.015, 10.734], [0.179, 8.973, 6.088], [4.008, 6.889, 5.251], [3.392, 2.081, 8.539], [5.607, 4.732, 5.621], [1.135, 4.182, 11.357], [7.649, 8.38, 6.427], [3.836, 6.4, 8.395], [9.908, 4.815, 6.116], [5.872, 1.86, 5.972], [9.282, 8.721, 12.929], [5.21, 6.528, 7.544], [1.081, 8.124, 10.113], [9.931, 0.558, 11.102], [7.77, 8.082, 8.037], [5.331, 6.749, 10.889], [9.28, 6.878, 9.851], [9.162, 8.438, 5.789], [3.307, 0.58, 7.917], [7.921, 6.787, 9.009], [9.154, 9.79, 11.734], [0.453, 1.217, 12.089], [0.934, 4.253, 6.01], [2.677, 3.841, 11.915], [4.21, 3.451, 8.803], [7.367, 1.219, 9.716], [5.369, 8.218, 14.629], [1.005, 9.38, 9.108], [6.371, 7.634, 13.473], [0.987, 2.714, 5.389], [4.71, 3.329, 10.289], [1.383, 4.032, 7.54], [1.86, 5.415, 5.377], [4.829, 0.07, 7.665], [1.032, 3.177, 10.049], [10.036, 9.2, 14.293], [2.594, 0.757, 6.462], [7.766, 3.491, 6.457], [5.054, 10.407, 16.053], [0.278, 0.039, 5.582], [2.464, 6.873, 5.848], [5.629, 7.849, 12.014], [0.528, 1.597, 7.77], [0.089, 7.039, 10.79], [1.073, 1.298, 6.241], [2.847, 3.438, 19.521], [7.818, 1.211, 13.158], [9.293, 5.154, 19.222], [2.87, 8.697, 22.921], [1.4, 8.7, 21.527], [5.284, 3.486, 16.391], [9.371, 8.708, 21.32], [2.872, 1.696, 22.92], [9.286, 8.831, 19.214], [10.448, 10.424, 19.718], [5.331, 6.948, 19.749], [1.725, 10.449, 23.341], [2.979, 4.794, 17.443], [2.871, 5.194, 22.918], [10.788, 3.447, 21.805], [5.398, 3.428, 19.612], [8.125, 5.199, 22.905], [4.169, 6.946, 23.29], [5.534, 6.948, 21.815], [4.167, 1.801, 19.239], [4.168, 10.447, 23.296], [1.2, 3.882, 15.649], [10.755, 5.178, 17.804], [8.062, 5.208, 17.534], [9.371, 1.698, 21.323], [8.941, 7.047, 15.55], [1.403, 5.196, 21.522], [5.532, 10.448, 21.817], [4.039, 5.147, 19.187], [10.495, 8.856, 17.314], [4.837, 10.42, 19.698], [10.339, 1.364, 15.1], [4.117, 8.702, 21.334], [8.12, 6.898, 19.594], [10.618, 7.152, 19.539], [5.6, 5.315, 17.924], [7.897, 10.232, 15.83], [6.646, 8.699, 21.521], [5.535, 3.447, 21.814], [1.461, 3.388, 18.035], [10.631, 3.458, 19.671], [6.649, 1.696, 21.528], [8.146, 3.422, 19.392], [10.79, 6.948, 21.803], [4.071, 8.592, 19.205], [9.422, 6.951, 23.273], [6.978, 10.446, 23.339], [8.124, 8.699, 22.906], [9.374, 5.2, 21.32], [6.766, 6.907, 18.199], [1.724, 3.448, 23.341], [9.42, 10.451, 23.283], [4.121, 1.695, 21.334], [2.998, 1.682, 17.611], [9.319, 1.668, 19.061], [2.881, 6.822, 19.143], [8.126, 1.697, 22.91], [10.786, 10.451, 21.808], [4.169, 3.443, 23.29], [6.718, 10.253, 17.441], [8.392, 1.638, 15.083], [6.649, 5.199, 21.52], [6.979, 3.451, 23.336], [1.727, 6.945, 23.336], [2.523, 9.056, 18.016], [9.419, 3.449, 23.276], [1.382, 7.322, 17.881], [4.12, 5.194, 21.334], [6.727, 3.467, 17.901], [1.402, 1.699, 21.525], [6.98, 6.95, 23.334], [7.999, 8.471, 17.577], [1.6, 6.734, 16.0], [10.077, 7.44, 12.282], [4.924, -0.088, 13.367], [2.545, 5.181, 15.68], [3.805, 5.042, 14.485], [1.692, 0.13, 16.438], [7.994, 10.518, 19.06], [9.65, 5.044, 15.692], [1.276, 2.324, 13.751], [5.549, 8.57, 17.849], [6.054, 1.252, 12.878], [5.938, 4.279, 14.405], [8.088, 1.98, 17.237], [9.184, 8.724, 15.882], [8.154, 3.637, 15.03], [5.684, 1.548, 17.887], [4.592, 1.806, 16.018], [2.894, 9.453, 14.995], [3.083, 1.733, 15.043], [10.828, 1.771, 17.75], [0.26, 3.969, 12.67], [6.069, 1.856, 14.736]]}, "run_times": ["melt and quench of 2 cells with the learned potential PET-MAD, 64 runs (166 atoms): 3,699 to 5,642 s each on 4 vCPUs (AMD EPYC).", "r²SCAN relaxation in VASP, 128 runs (166 atoms): 1,316 to 18,866 s each on 16 vCPUs (AMD EPYC, Intel Xeon).", "HSE06 single point in VASP, 4 runs (166 atoms): 1,279 to 2,992 s each on 16 vCPUs (AMD EPYC, Intel Xeon)."]}